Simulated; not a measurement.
{"formula": "AuScSnSeS2", "space_group": "Cmcm", "property": "orbital make-up of the electronic states", "method": {"name": "r²SCAN, with Löwdin's projections of the states", "program": "our DFT code", "known_error": "In our tests on 61 crystals, our DFT code and VASP agreed within 0.05 eV on a centre and 1 point on a share nine times in ten, but another choice of orbitals often changes a share by 10 to 60% of itself, and typically moves a centre by 0.1 eV, or by 0.3 for an early metal's d and 0.7 for a metal's p."}, "notes": ["Our DFT code projects the states on free atoms' orbitals, made orthogonal by Löwdin's method, and our own script averages over energy, so counts and shares are approximate.", "A shell's centre is the mean energy of the middle 80% of its filled states, over all its element's atoms, and its marks are the means around their 10% and 90% points. Its count includes its share of the bonds, so a formally empty shell has one too.", "Energies are from the valence-band top, and states are counted down to −12 eV, or −17 for Sc 3d, Sn 5s, Sn 5p, Se 4p and S 3p. A shell may have gaps between its marks, so its centre is a mean and needn't be a level. Weight in a distant band can pull a mark far out, and the centre too.", "The shares of the highest filled and the lowest empty state are means over any states that are degenerate with them. Those within 0.3 eV can differ, since a flatter band nearby can outweigh that state.", "The rest of the states lies in shells that aren't named, such as most elements' outer s, or in no orbital, as between the atoms. Most metals' empty p shells aren't projected on, so their neighbours' counts and shares take in part of that weight.", "The d shell of Sc is wide enough to take in part of the neighbours' states, so its weight in the filled states can be too high.", "These states are calculated without spin–orbit coupling, which would split Au 5d, Se 4p and Sn 5p."], "caution": "The crystal's structure or ground state is in some doubt; see the notes after the results.", "structure": {"cell": {"a": 3.881, "b": 14.082, "c": 10.241}, "sites": [["Au", "4c", 0, 0.3474, 0.25], ["Sc", "4a", 0, 0, 0], ["Sn", "4c", 0, 0.6922, 0.25], ["Se", "4c", 0, 0.0521, 0.25], ["S", "8f", 0, 0.3757, 0.0234]], "relaxed_in": "r²SCAN", "starting_structure": "a calculated one from the Open Quantum Materials Database"}, "values": {"filled_shells": {"Au 5d": {"electrons_per_atom": 9.5, "centre_eV": -4.46, "lower_mark_eV": -5.7, "upper_mark_eV": -2.4}, "Sc 3d": {"electrons_per_atom": 1.6, "centre_eV": null, "lower_mark_eV": null, "upper_mark_eV": -1.6}, "Sn 5s": {"electrons_per_atom": 1.8, "centre_eV": -6.34, "lower_mark_eV": -9.2, "upper_mark_eV": -1.0}, "Sn 5p": {"electrons_per_atom": 1.8, "centre_eV": null, "lower_mark_eV": null, "upper_mark_eV": -1.9}, "Se 4p": {"electrons_per_atom": 4.6, "centre_eV": -3.42, "lower_mark_eV": -6.0, "upper_mark_eV": -1.5}, "S 3p": {"electrons_per_atom": 4.8, "centre_eV": -3.23, "lower_mark_eV": -5.8, "upper_mark_eV": -1.5}}, "shares_within_0.3_eV_of_the_valence_band_top_percent": {"Se 4p": 24, "S 3p": 20, "Sn 5s": 18, "Au 5d": 18, "Sn 5p": 8, "Sc 3d": 6, "the rest": 6}, "shares_within_0.3_eV_of_the_conduction_band_bottom_percent": {"Sc 3d": 33, "Sn 5p": 32, "S 3p": 9, "Se 4p": 5, "Au 5d": 5, "Sn 5s": 1, "the rest": 13}, "shares_of_the_highest_filled_state_percent": {"S 3p": 25, "Au 5d": 21, "Se 4p": 17, "Sn 5s": 16, "Sn 5p": 13, "the rest": 8}, "shares_of_the_lowest_empty_state_percent": {"Sc 3d": 35, "Sn 5p": 31, "S 3p": 9, "Au 5d": 5, "Se 4p": 5, "the rest": 15}}, "ground_state": {"method": "r²SCAN", "program": "our DFT code", "energy_above_hull_meV_per_atom": 82, "magnetic_order": "none"}, "notes_on_the_results": {"notes": ["Part of Sc 3d lies far down, among the s bands, which pull its lower mark down to −10.1 eV, and can pull its centre too, which comes out at −3.49 eV, so neither is given as a value.", "Part of Sn 5p lies far down, among the s bands, which pull its lower mark down to −11.7 eV, and can pull its centre too, which comes out at −4.67 eV, so neither is given as a value.", "The remaining notes are on the crystal's structure and ground state.", "In r²SCAN, a gap as narrow as this crystal's is often half the real one, or less."]}, "run_times": {"this_property": ["Our DFT code, r²SCAN single point with density of states (12 atoms, 192 k-points, 1,350-point k-mesh for the density of states): 35 s on 16 vCPUs (AMD EPYC)."]}}